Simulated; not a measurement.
{"formula": "Y2HfPt4Ga3", "space_group": "P-4m2", "property": "Bader charges", "method": {"name": "r²SCAN, with Bader's analysis of the density", "program": "our DFT code", "known_error": "In our tests on over 100 crystals, our DFT code's and VASP's mean charges of an element differed by 0.01 e in the median, and by about 0.3 e at most, in perchlorates, where our DFT code's match a calculation with all the electrons."}, "notes": ["Sites are numbered by element in the order of the structure's list, and are given only where an element's atoms differ by 0.05 e or more.", "A Bader charge is not an oxidation state: in a salt it's usually smaller, and in an alloy it also counts how the atoms share the space.", "Our own script averages the atoms' charges, and gives any maximum of the density on a bond between two like atoms of a non-metal or metalloid to those atoms.", "Electrons between the atoms, as in an electride, count as an atom's unless the density has a maximum there.", "The values leave out spin–orbit coupling."], "structure": {"cell": {"a": 4.093, "c": 11.314}, "sites": [["Y", "2g", 0, 0.5, 0.2656], ["Hf", "1a", 0, 0, 0], ["Pt", "1c", 0.5, 0.5, 0.5], ["Pt", "1d", 0, 0, 0.5], ["Pt", "2g", 0, 0.5, 0.849], ["Ga", "1b", 0.5, 0.5, 0], ["Ga", "2g", 0, 0.5, 0.631]], "relaxed_in": "r²SCAN", "starting_structure": "a calculated one from the Alexandria database"}, "values": {"mean_charges_e": {"Y": 1.82, "Hf": 1.65, "Pt": -1.49, "Ga": 0.22}, "charges_of_unlike_sites_e": {"Pt1": -0.99, "Pt2": -1.0, "Pt3": -1.98, "Ga1": 0.01, "Ga2": 0.33}, "mean_basin_volumes_Å3": {"Y": 15.6, "Hf": 14.3, "Pt": 24.9, "Ga": 14.8}}, "ground_state": {"method": "r²SCAN", "program": "our DFT code", "energy_above_hull_meV_per_atom": 93, "magnetic_order": "none"}, "run_times": {"this_property": ["Our DFT code, r²SCAN single point with Bader charges (10 atoms, 432 k-points): 80 s on 4 vCPUs (Intel Xeon)."]}}